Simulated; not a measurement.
{"formula": "SrRhO2", "space_group": "Cmcm", "property": "band gap", "method": {"name": "HSE06, without phonons or spin–orbit coupling", "program": "dft", "known_error": "In our tests HSE06 left no gap in two magnets that are measured to have one of about 1 eV or more."}, "notes": ["The calculation keeps the crystal's symmetry, so it could miss a gap that needs orbitals or charges to order, or atoms to pair.", "Spin–orbit coupling, which is left out, can open a gap in a partly filled 4d or 5d shell.", "An atomic sphere holds only a third to three quarters of a 4d or 5d ion's spin.", "The remaining notes are on the crystal's structure and ground state.", "Without a U, r²SCAN can turn an insulating oxide or halide with moments into a metal.", "r²SCAN can give a metal moments that are too large, or that the real one lacks, and can choose the wrong order."], "caution": "The crystal's structure or ground state is in some doubt; see the notes after the results.", "structure": {"cell": {"a": 5.582, "b": 8.685, "c": 4.989}, "sites": [["Sr", "4c", 0, 0.3492, 0.25], ["Rh", "4a", 0, 0, 0], ["O", "8g", 0.2391, 0.0984, 0.25]], "relaxed_in": "r²SCAN", "starting_structure": "a calculated one from the Alexandria database"}, "values": {"band_gap_eV": 0.0, "sizes_of_the_largest_moments_within_atomic_spheres_μB": {"Rh": 0.29}}, "ground_state": {"method": "r²SCAN", "program": "dft", "energy_above_hull_meV_per_atom": 80, "band_gap_eV": 0.0, "magnetic_order": "ferromagnetic", "kind_of_order_is_decided_in_this_method": false}, "notes_on_the_results": {"notes": ["Neither spin has a gap at the Fermi level in HSE06.", "The remaining notes are on the crystal's structure and ground state.", "The magnetic order is undecided, since the lowest states are too close to rank with confidence."]}, "run_times": {"this_property": ["HSE06 single point with band energies, 2 runs (8 atoms, 126 k-points, bands at 8 k-points, spin-polarised): 28 to 37 s each on 16 vCPUs (AMD EPYC).", "PBEsol+U single point, 2 runs (8 atoms, 3×3×3 k-mesh, spin-polarised): 5 s each on 4 vCPUs (AMD EPYC).", "PBEsol+U search for the lowest filling of the orbitals (8 atoms, 3×3×3 k-mesh, spin-polarised, light settings): 7 s on 4 vCPUs (AMD EPYC).", "Together these used 18 vCPU-minutes."]}}